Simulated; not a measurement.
{"formula": "VPd9Ga2", "space_group": "P4/mmm", "property": "orbital make-up of the electronic states", "method": {"name": "r²SCAN, with Löwdin's projections of the states", "program": "our DFT code", "known_error": "In our tests on 61 crystals, our DFT code and VASP agreed within 0.05 eV on a centre and 1 point on a share nine times in ten, but another choice of orbitals often changes a share by 10 to 60% of itself, and typically moves a centre by 0.1 eV, or by 0.3 for an early metal's d and 0.7 for a metal's p."}, "notes": ["Our DFT code projects the states on free atoms' orbitals, made orthogonal by Löwdin's method, and our own script averages over energy, so counts and shares are approximate.", "A shell's centre is the mean energy of the middle 80% of its filled states, over all its element's atoms, and its marks are the means around their 10% and 90% points. Its count includes its share of the bonds, so a formally empty shell has one too.", "Energies are from the Fermi level, and states are counted down to −12 eV, or −17 for V 3d, Ga 4s and Ga 4p. A shell may have gaps between its marks, so its centre is a mean and needn't be a level. Weight in a distant band can pull a mark far out, and the centre too.", "Densities of states are of both spins, and are converged to about 5%, except beside narrow peaks and in dips. Those at the Fermi level are averaged over about 0.1 eV, so beside a steep edge they take in its tail.", "The rest of the states lies in shells that aren't named, such as most elements' outer s, or in no orbital, as between the atoms. Most metals' empty p shells aren't projected on, so their neighbours' counts and shares take in part of that weight.", "The remaining notes are on the crystal's structure and ground state.", "r²SCAN can give a metal moments that are too large, or that the real one lacks, and can choose the wrong order."], "structure": {"cell": {"a": 3.875, "c": 11.654}, "sites": [["V", "1a", 0, 0, 0], ["Pd", "1c", 0.5, 0.5, 0], ["Pd", "2e", 0, 0.5, 0.5], ["Pd", "2h", 0.5, 0.5, 0.3313], ["Pd", "4i", 0, 0.5, 0.1631], ["Ga", "2g", 0, 0, 0.338]], "relaxed_in": "r²SCAN", "starting_structure": "a calculated one, made by putting other elements into a structure from the Materials Project or the Crystallography Open Database and relaxing it with the learned potential PET-OMat"}, "values": {"filled_shells": {"V 3d": {"electrons_per_atom": 3.6, "centre_eV": -2.08, "lower_mark_eV": -4.7, "upper_mark_eV": -0.3}, "Pd 4d": {"electrons_per_atom": 9.3, "centre_eV": -2.88, "lower_mark_eV": -4.8, "upper_mark_eV": -0.9}, "Ga 4s": {"electrons_per_atom": 1.2, "centre_eV": -6.33, "lower_mark_eV": -8.4, "upper_mark_eV": -0.7}, "Ga 4p": {"electrons_per_atom": 1.9, "centre_eV": -3.86, "lower_mark_eV": -5.8, "upper_mark_eV": -1.2}}, "states_at_the_fermi_level_per_eV_per_atom": 0.7, "mean_states_per_eV_per_atom_in_ranges_from_the_fermi_level": {"−1.5 to 0 eV": 1.13, "−0.3 to 0 eV": 0.92, "0 to 0.3 eV": 0.46, "0 to 1.5 eV": 0.47}, "shares_at_the_fermi_level_percent": {"Pd 4d": 68, "V 3d": 19, "Ga 4p": 2, "Ga 4s": 2, "the rest": 8}, "states_at_the_fermi_level_per_eV_per_atom_of_its_element": {"V 3d": 1.62, "Pd 4d": 0.63, "Ga 4s": 0.091, "Ga 4p": 0.098}}, "ground_state": {"method": "r²SCAN", "program": "our DFT code", "energy_above_hull_meV_per_atom": 18, "magnetic_order": "antiferromagnetic"}, "notes_on_the_results": {"notes": ["Within 1.5 eV of the Fermi level the density of states, per eV and atom and averaged over about 0.1 eV, is highest (1.54) at the lower end of that range. Within 1.5 eV of the Fermi level it is lowest (0.30) at +0.50 eV."]}, "run_times": {"this_property": ["Our DFT code, r²SCAN single point with density of states (24 atoms, 147 k-points, 864-point k-mesh for the density of states, spin-polarised): 99 s on 16 vCPUs (AMD EPYC)."]}}